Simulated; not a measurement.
{"formula": "Ag6W3O8(TeO3)4", "space_group": "C2/c", "property": "point defect", "of": {"defect": "interstitial H"}, "method": {"name": "HSE06 supercell at one k-point, with the atoms held where r²SCAN left them after a search in PBEsol, and corrected for its size", "program": "VASP 6.6.1, with our DFT code for the band gap and the permittivities, and pydefect 0.10.1 for the correction"}, "notes": ["Charges from +1 to −1 were calculated, in a supercell of 132 atoms whose images lie 11.7 Å apart. There, at one mean-value k-point, away from Γ, VASP relaxed eleven defect structures with PBEsol, and then, with r²SCAN, the best at each charge that the defect held. A relaxation stops, often at its first step in the second functional, once it is predicted to gain under 4 meV more in the first or 8 meV in the second, and that gain is counted. One that runs out of steps may have up to 50 meV left. The size correction (after Kumagai and Oba) uses a static permittivity of 17 to 28 by axis.", "Only its likeliest places were calculated, so a lower one may have been missed. Only the nearest neighbours are listed, so longer bonds may be left out.", "In such a compound of W, HSE06's gap may be too wide as well as too narrow, and the levels' depths err with it.", "The remaining notes are on the crystal's structure and ground state.", "r²SCAN puts Cu's and Ag's filled d levels too high, so such a compound's gap is typically 0.8 to 1.5 eV too narrow, and can close.", "With spin–orbit coupling a gap in r²SCAN is usually too narrow, so it needn't be nearer the real one than the gap without."], "caution": "The crystal's structure or ground state is in some doubt; see the notes after the results.", "values": {"host_band_gap_eV": 3.89, "stable_charges": [1, -1], "transition_levels": [{"charges": "+1/-1", "above_valence_band_eV": 2.88, "below_conduction_band_eV": 1.01}]}, "structure": {"cell": {"a": 29.822, "b": 6.733, "c": 9.532, "beta": 91.77}, "sites": [["Ag", "8f", 0.0289, 0.1014, 0.4054], ["Ag", "8f", 0.1062, 0.15, 0.7025], ["Ag", "8f", 0.1846, 0.1819, 0.9814], ["W", "4e", 0, 0.5645, 0.25], ["W", "8f", 0.1648, 0.3074, 0.344], ["Te", "8f", 0.08, 0.3584, 0.037], ["Te", "8f", 0.2293, 0.3687, 0.6455], ["O", "8f", 0.0296, 0.3053, 0.1482], ["O", "8f", 0.0329, 0.2726, 0.6518], ["O", "8f", 0.0463, 0.4968, 0.8893], ["O", "8f", 0.0828, 0.1156, 0.9465], ["O", "8f", 0.1248, 0.1861, 0.2304], ["O", "8f", 0.1473, 0.4392, 0.8369], ["O", "8f", 0.1499, 0.2374, 0.5163], ["O", "8f", 0.2075, 0.367, 0.1743], ["O", "8f", 0.2091, 0.0567, 0.336], ["O", "8f", 0.2278, 0.4119, 0.4474]], "relaxed_in": "r²SCAN", "starting_structure": "a measured one from the Crystallography Open Database"}, "ground_state": {"method": "r²SCAN", "program": "our DFT code", "energy_above_hull_meV_per_atom": 10, "magnetic_order": "none"}, "notes_on_the_results": {"notes": ["VASP then ran HSE06 on five of the defect's structures and on the perfect cell, with the atoms held. Those are the states that were stable in r²SCAN or might become so, and the hybrid hasn't tested any other charge. The valence-band top is the perfect cell's highest level, moved by r²SCAN's step from its k-point to the true top, and the gap of 3.9 eV is HSE06's by our DFT code. These values leave out spin–orbit coupling, which narrows the ground state's gap by 0.11 eV.", "As the Fermi level rises through the gap, the defect's charge goes from +1 to −1. (+1/−1) lies 2.88 eV above the valence-band top and 1.01 eV below the conduction-band bottom. It takes more than one electron at once (negative U), and there the charge 0 lies 0.43 eV higher.", "Counting from the valence-band top, the study from r²SCAN's energies, in the same gap, has (+1/−1) at 2.79 eV.", "At a charge of +1, it has 1 O at 1.01 Å. At a charge of −1, it has 1 O at 1.01 Å, and 2 Ag atoms have moved 0.7 to 0.9 Å off their sites.", "In r²SCAN the lowest state at a charge of −1 came from the proton's own structure, and lies 0.43 eV below the best from the other starting structures. From +1 to that state the H stays bonded to O, and one Te–O bond lengthens from 1.91 to 2.85 Å.", "The remaining notes are on the crystal's structure and ground state.", "The ground state's band edges weren't searched for again with spin–orbit coupling, so its gap with that may be too wide."], "on_the_method": {"known_error": "This sort of defect wasn't checked systematically, but donors' levels deeper than 0.1 eV were 0.3 eV from measured ones on average, and anion vacancies' 0.5 eV."}}, "run_times": {"this_property": ["Our DFT code, r²SCAN single point (66 atoms, 15 k-points): 19 s on 16 vCPUs (AMD EPYC).", "Our DFT code, HSE06 single point with band energies (66 atoms, 6 k-points, bands at 5 k-points): 8.6 min on 32 vCPUs (AMD EPYC).", "Our DFT code, r²SCAN single point with band energies (66 atoms, 25 k-points, bands at 4 k-points): 22 s on 16 vCPUs (AMD EPYC).", "Our DFT code, r²SCAN DFPT Γ-point phonons, permittivity and Born charges with their ground state (66 atoms, 25 k-points, further k-points of its own for the field's response): 34 min on 16 vCPUs (AMD EPYC).", "pydefect, finite-size charge corrections, 21 runs: 2 to 6 s each on 4 vCPUs (AMD EPYC), summing to 59 s.", "Its runs, timed or not, include those on the perfect crystal, and the semilocal search for the defect's structures."]}}